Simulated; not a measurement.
{"formula": "CaInF5", "space_group": "C2/c", "property": "point defect", "of": {"defect": "Fe on In's site"}, "method": {"name": "r²SCAN supercell at one k-point, searched from several starting structures in PBEsol, corrected for its size, and set against HSE06's band edges", "program": "VASP 6.6.1, with our DFT code for the band edges and the permittivity, and pydefect 0.10.1 for the correction", "known_error": "Twenty-nine levels of Ti to Cu, nearly all in tetrahedral semiconductors, were 0.2 eV from measured ones on average, but both in gaps of over 3.5 eV were 0.8 too high; formation energies were 0.5 eV off for Schottky and Frenkel pairs, nearly all in halides, and a like calculation of neutral oxygen vacancies was 0.8 eV off."}, "notes": ["Charges from +3 to −3 were calculated, in a supercell of 70 atoms whose images lie 10.4 Å apart. There, at one mean-value k-point, away from Γ, VASP relaxed 37 defect structures with PBEsol, and then, with r²SCAN, the best at each charge that the defect held. A relaxation stops, often at its first step in the second functional, once it is predicted to gain under 4 meV more in the first or 8 meV in the second, and that gain is counted. One that runs out of steps may have up to 50 meV left. The size correction (after Kumagai and Oba) uses a static permittivity of 4.7 to 9.2 by axis.", "Only the nearest neighbours are listed, so longer bonds may be left out.", "The remaining notes are on the crystal's structure and ground state.", "The gap of a halide in r²SCAN is typically 25 to 35% too narrow, by our tests."], "caution": "Some of these results are doubtful; see the notes after them.", "values": {"stable_charges": null, "transition_levels": null, "formation_energy_with_fermi_level_at_valence_band_top_eV": null, "formation_energy_with_fermi_level_in_mid_gap_eV": null}, "structure": {"cell": {"a": 9.325, "b": 6.735, "c": 7.945, "beta": 115.2}, "sites": [["Ca", "4e", 0, 0.4613, 0.25], ["In", "4a", 0, 0, 0], ["F", "4e", 0, 0.1044, 0.25], ["F", "8f", 0.0122, 0.3052, 0.9661], ["F", "8f", 0.2397, 0.025, 0.6255]], "relaxed_in": "r²SCAN", "starting_structure": "a calculated one, made by putting other elements into a structure from the Materials Project or the Crystallography Open Database and relaxing it with the learned potential PET-OMat"}, "ground_state": {"method": "r²SCAN", "program": "our DFT code", "energy_above_hull_meV_per_atom": 32, "magnetic_order": "none"}, "notes_on_the_results": {"notes": ["The band edges are HSE06's, by our DFT code, 7.4 eV apart. Aligned by the mean electrostatic potential, HSE06's valence-band top lies 1.06 eV below r²SCAN's, and its conduction-band bottom 0.37 eV above r²SCAN's, whose gap is 5.95 eV with the supercell's settings. Unless it is said below, a deep level stays put while those edges move, so its depth changes by that edge's shift.", "The defect's levels aren't settled, since at a charge of +3 a run didn't finish or didn't settle.", "The study goes on without counting those runs of the defect, so none of the numbers below is settled. That leaves no calculated state at a charge of +3, though one there may be stable. It may lie far lower, so any formation energy below may be far too high, and any charge beyond those that were calculated is a guess. As the Fermi level rises through the gap, the defect's charge goes from +2 to +1, then 0, then −1. (+2/+1) lies 0.51 eV above the valence-band top and 6.87 eV below the conduction-band bottom. (+1/0) lies 2.02 eV above the valence-band top and 5.35 eV below the conduction-band bottom. (0/−1) lies 5.90 eV above the valence-band top and 1.47 eV below the conduction-band bottom. A missing state could only deepen the acceptor level.", "At a charge of −1, with four unpaired electrons and 94% of the atoms' spin on one Fe, it has 6 F at 1.94 to 2.11 Å, where In had 6 F at 2.03 to 2.11 Å. At a charge of 0, with five unpaired electrons and 88% of the atoms' spin on one Fe, it has 6 F at 1.89 to 2.00 Å, where In had 6 F at 2.03 to 2.11 Å. At a charge of +1, with four unpaired electrons and 87% of the atoms' spin on one Fe, it has 6 F at 1.76 to 1.99 Å, where In had 6 F at 2.03 to 2.11 Å. At a charge of +2, with three unpaired electrons and 85% of the atoms' spin on one Fe, it has 6 F at 1.74 to 1.80 Å, where In had 6 F at 2.03 to 2.11 Å.", "Formation energy, not settled: 0.03 eV with the Fermi level in mid-gap (−2.49 eV at the valence-band top and −1.44 eV at the conduction-band bottom), under the conditions of growth that favour the defect most, with chemical potentials, counted from the elements at 0 K, of −7.21 eV for Fe and −7.95 eV for In, in equilibrium with solid InF₃ from the Materials Project and solid FeF₃ from the Materials Project. Where the energy is below zero, the defect would form until it had moved the Fermi level. These energies put the crystal 32 meV per atom above its competing phases of other formulas, so it is taken as level with them, which narrows the chemical potentials' range or fixes them.", "At a charge of +1 the defect can capture an electron from the conduction-band bottom, which frees 5.35 eV. Its luminescence isn't settled, since its levels aren't, so these numbers are only for information. The atoms then move, by 3.2 amu^½ Å in mass-weighted distance, and give 2.05 eV to phonons, so the emission peaks at 3.31 eV. Of that relaxation, 0.64 eV is the correction for the cell's size, mostly for the ions' polarisation beyond it. The motion and its forces are only those within the cell. By the forces that set off that motion, the phonons' mean energy is 72 meV, and so the Huang–Rhys factor is 28. That makes the band 0.91 eV wide at half its height in the cold, and 0.96 eV at 300 K. The two states' parabolas cross 1.3 eV up, which is the classical barrier to capture without light. Any error in HSE06's gap passes into these energies.", "At a charge of +3 and −2 at least one starting structure didn't settle, or rearranged the whole cell, and is left out. Where Fe has a partly filled d or f shell, its levels are less sure, since r²SCAN misplaces such a shell.", "Another form of this crystal is 1 meV per atom lower, so this one may be unstable to a distortion that this supercell can't hold."]}, "run_times": {"this_property": ["Our DFT code, r²SCAN single point (14 atoms, 48 k-points): 11 s on 4 vCPUs (Intel Xeon).", "Our DFT code, HSE06 single point with band energies (14 atoms, 30 k-points, bands at 2 k-points): 34 s on 16 vCPUs (AMD EPYC).", "Our DFT code, r²SCAN single point with band energies (14 atoms, 98 k-points, bands at 4 k-points): 17 s on 4 vCPUs (Intel Xeon).", "Our DFT code, r²SCAN DFPT Γ-point phonons, permittivity and Born charges with their ground state (14 atoms, 48 k-points, further k-points of its own for the field's response): 26 s on 16 vCPUs (AMD EPYC).", "pydefect, finite-size charge corrections, 36 runs: 1 to 3 s each on 4 vCPUs, summing to 75 s.", "Its runs, timed or not, include those on the perfect crystal, and any on an element, but not those behind its hull of competing phases."]}}